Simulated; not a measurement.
{"formula": "LaAu6Zn6", "space_group": "Immm", "property": "orbital make-up of the electronic states", "method": {"name": "r²SCAN, with Löwdin's projections of the states", "program": "our DFT code", "known_error": "In our tests on 61 crystals, our DFT code and VASP agreed within 0.05 eV on a centre and 1 point on a share nine times in ten, but another choice of orbitals often changes a share by 10 to 60% of itself, and typically moves a centre by 0.1 eV, or by 0.3 for an early metal's d and 0.7 for a metal's p."}, "notes": ["Our DFT code projects the states on free atoms' orbitals, made orthogonal by Löwdin's method, and our own script averages over energy, so counts and shares are approximate.", "A shell's centre is the mean energy of the middle 80% of its filled states, over all its element's atoms, and its marks are the means around their 10% and 90% points. Its count includes its share of the bonds, so a formally empty shell has one too.", "In our tests against measurement (in arXiv:1505.05245 and arXiv:2007.11150), r²SCAN put the d states of Zn and Cd 1.6 to 3.2 eV too high.", "Energies are from the Fermi level, and states are counted down to −12 eV, or −17 for La 5d and Zn 3d. A shell may have gaps between its marks, so its centre is a mean and needn't be a level. Weight in a distant band can pull a mark far out, and the centre too.", "Densities of states are of both spins, and are converged to about 5%, except beside narrow peaks and in dips. Those at the Fermi level are averaged over about 0.1 eV, so beside a steep edge they take in its tail.", "The d shell of La is wide enough to take in part of the neighbours' states, so its weight in the filled states and at the Fermi level can be too high.", "The f shell of La is empty in the free atom, so its count is mixed in from other states, and its weight in the filled states and at the Fermi level depends much on the projection.", "These states are calculated without spin–orbit coupling, which would split Au 5d."], "caution": "Some of these results are doubtful; see the notes after them.", "structure": {"cell": {"a": 5.18, "b": 9.033, "c": 9.547}, "sites": [["La", "2a", 0, 0, 0], ["Au", "4g", 0, 0.3399, 0], ["Au", "4i", 0, 0, 0.3459], ["Au", "4j", 0.5, 0, 0.1847], ["Zn", "4h", 0, 0.2576, 0.5], ["Zn", "8k", 0.25, 0.25, 0.25]], "relaxed_in": "r²SCAN", "starting_structure": "a calculated one from the Open Quantum Materials Database"}, "values": {"filled_shells": {"La 5d": {"electrons_per_atom": 2.7, "centre_eV": -3.16, "lower_mark_eV": -7.1, "upper_mark_eV": -0.3}, "La 4f": {"electrons_per_atom": 0.2, "centre_eV": -2.63, "lower_mark_eV": -6.0, "upper_mark_eV": -0.3}, "Au 5d": {"electrons_per_atom": 9.7, "centre_eV": -4.84, "lower_mark_eV": -6.5, "upper_mark_eV": -3.5}, "Zn 3d": {"electrons_per_atom": 10.0, "centre_eV": -7.79, "lower_mark_eV": -8.3, "upper_mark_eV": -7.0}}, "states_at_the_fermi_level_per_eV_per_atom": 0.27, "mean_states_per_eV_per_atom_in_ranges_from_the_fermi_level": {"−1.5 to 0 eV": 0.28, "−0.3 to 0 eV": 0.29, "0 to 0.3 eV": 0.32, "0 to 1.5 eV": 0.3}, "shares_at_the_fermi_level_percent": {"La 5d": 22, "Au 5d": 10, "La 4f": 2, "Zn 3d": 1, "the rest": 65}, "states_at_the_fermi_level_per_eV_per_atom_of_its_element": {"La 5d": 0.78, "La 4f": 0.073, "Au 5d": 0.062, "Zn 3d": 0.007}}, "ground_state": {"method": "r²SCAN", "program": "our DFT code", "energy_above_hull_meV_per_atom": 14, "magnetic_order": "none"}, "notes_on_the_results": {"notes": ["Within 1.5 eV of the Fermi level the density of states, per eV and atom and averaged over about 0.1 eV, is highest (0.37) at +0.50 eV. Within 1.5 eV of the Fermi level it is lowest (0.23) at −1.15 eV.", "The rest of the states lies in shells that aren't named, such as most elements' outer s, or in no orbital, as between the atoms. At the Fermi level it is so large that the named shells are a poor description. Most metals' empty p shells aren't projected on, so their neighbours' counts and shares take in part of that weight."]}, "run_times": {"this_property": ["Our DFT code, r²SCAN single point with density of states (13 atoms, 8×8×8 k-mesh, 15×15×15 k-mesh for the density of states): 78 s on 16 vCPUs (AMD EPYC)."]}}